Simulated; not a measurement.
{"formula": "MgSO4", "space_group": "Cmcm", "property": "point defect", "of": {"defect": "interstitial H"}, "method": {"name": "r²SCAN supercell at one k-point, searched from several starting structures in PBEsol, corrected for its size, and set against HSE06's band edges", "program": "VASP 6.6.1, with our DFT code for the band edges and the permittivity, and pydefect 0.10.1 for the correction", "known_error": "Hydrogen's levels were 0.07 eV from measured ones on average in eight semiconductors, though in wide gaps it came out deep where a shallow state is also seen; formation energies were 0.5 eV off for Schottky and Frenkel pairs, nearly all in halides, and a like calculation of neutral oxygen vacancies was 0.8 eV off."}, "notes": ["Charges from +1 to −1 were calculated, in a supercell of 96 atoms whose images lie 10.4 Å apart. There, at one mean-value k-point, away from Γ, VASP relaxed twelve defect structures with PBEsol, and then, with r²SCAN, the best at each charge that the defect held. A relaxation stops, often at its first step in the second functional, once it is predicted to gain under 4 meV more in the first or 8 meV in the second, and that gain is counted. One that runs out of steps may have up to 50 meV left. The size correction (after Kumagai and Oba) uses a static permittivity of 5.0 to 8.6 by axis.", "Only its likeliest places were calculated, so a lower one may have been missed. Only the nearest neighbours are listed, so longer bonds may be left out. HSE06 often makes so wide a gap too narrow, by a few tenths of an eV or, in the widest, by over 2 eV, so levels may lie further from one edge or both than is given, and one just inside the true gap may be missed. The edges' error also passes into the formation energies of charged states, and of those with a shallow or localised carrier.", "The remaining notes are on the crystal's structure and ground state.", "The gap in r²SCAN is typically 20 to 30% too narrow, by our tests."], "structure": {"cell": {"a": 5.184, "b": 7.899, "c": 6.464}, "sites": [["Mg", "4a", 0, 0, 0], ["S", "4c", 0, 0.351, 0.25], ["O", "8f", 0, 0.2493, 0.0621], ["O", "8g", 0.2346, 0.4622, 0.25]], "relaxed_in": "r²SCAN", "starting_structure": "a measured one from the Crystallography Open Database"}, "values": {"host_band_gap_eV": 7.79, "stable_charges": [1, -1], "transition_levels": [{"charges": "+1/-1", "above_valence_band_eV": 4.38, "below_conduction_band_eV": 3.41}], "formation_energy_with_fermi_level_at_valence_band_top_eV": {"+1": -1.93, "-1": 6.83}, "formation_energy_with_fermi_level_in_mid_gap_eV": 1.96, "growth_for_these_energies": {"favours_the_defect": "most", "chemical_potentials_from_elements_at_0_K_eV": {"H": -0.71}, "in_equilibrium_with": ["H₂ gas at 1000 K and 1 bar"]}}, "ground_state": {"method": "r²SCAN", "program": "our DFT code", "energy_above_hull_meV_per_atom": 0, "magnetic_order": "none"}, "notes_on_the_results": {"notes": ["Aligned by the mean electrostatic potential, HSE06's valence-band top lies 0.87 eV below r²SCAN's, and its conduction-band bottom 0.38 eV above r²SCAN's, whose gap is 6.53 eV with the supercell's settings. Unless it is said below, a deep level stays put while those edges move, so its depth changes by that edge's shift.", "The level (+1/−1) takes more than one electron at once (negative U), and there the charge 0 lies 1.00 eV higher.", "At a charge of +1, it has 2 O at 1.17 to 1.25 Å. At a charge of −1, it has 1 O at 0.97 Å, and one Mg atom has moved 1.1 Å towards it.", "In r²SCAN the lowest state at a charge of −1 came from the proton's own structure, and lies 1.16 eV below the best from the other starting structures.", "With the Fermi level at the valence-band top, the formation energy is 3.45 eV at a charge of 0. By these runs that charge is never stable.", "H₂ is taken as no richer than at 1000 K and 1 bar, and all else is at 0 K. Steam and hydrogen's other gaseous compounds are counted only as solids at 0 K, so in a crystal that hydrogen reduces easily the true formation energy is higher. With the Fermi level less than 1.93 eV above the valence-band top, or less than 0.96 eV below the conduction-band bottom, its energy is below zero, so it would form until it had pushed the Fermi level back."]}, "run_times": {"this_property": ["Our DFT code, r²SCAN single point (12 atoms, 72 k-points): 6 s on 4 vCPUs (AMD EPYC).", "Our DFT code, HSE06 single point with band energies (12 atoms, 48 k-points, bands at 1 k-point): 16 s on 16 vCPUs (AMD EPYC).", "Our DFT code, r²SCAN single point with band energies (12 atoms, 180 k-points, bands at 4 k-points): 10 s on 4 vCPUs (AMD EPYC).", "Our DFT code, r²SCAN DFPT Γ-point phonons, permittivity and Born charges with their ground state (12 atoms, 72 k-points, further k-points of its own for the field's response): 17 s on 16 vCPUs (AMD EPYC).", "pydefect, finite-size charge corrections, 13 runs: 2 to 5 s each on 4 vCPUs (Intel Xeon), summing to 39 s.", "Its runs, timed or not, include those on the perfect crystal, and any on an element, but not those behind its hull of competing phases."]}}